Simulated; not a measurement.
{"formula": "C10H10N2S6", "space_group": "P-1", "property": "electric field gradients and quadrupole couplings", "method": {"name": "r²SCAN+rVV10", "program": "dft", "known_error": "In our tests on 74 crystals, 83 quadrupole couplings of various elements lay typically 10% from the measured ones, and within 25% four times in five, though small ones can be far off."}, "notes": ["The gradients are for atoms at rest. Vzz is the tensor's principal value of largest size. A coupling is the size of eQVzz/h, for the isotope's tabulated quadrupole moment Q (Stone, IAEA, INDC(NDS)-0833, 2021). A site's number counts its element's sites in the structure's order.", "Our tests had no ²H, and no ¹⁴N in a molecule. Where water or a CH₃, NH₃ or NH₄ group turns, a measured coupling is an average, and can be far smaller."], "caution": "Some of these results are doubtful; see the notes after them.", "structure": {"cell": {"a": 7.377, "b": 8.021, "c": 12.439, "alpha": 108.99, "beta": 102.48, "gamma": 90.94}, "sites": [["C", "2i", 0.0056, 0.0082, 0.0575], ["C", "2i", 0.0489, 0.095, 0.2746], ["C", "2i", 0.05, 0.1327, 0.904], ["C", "2i", 0.0589, 0.1972, 0.7217], ["C", "2i", 0.1065, 0.6972, 0.2969], ["C", "2i", 0.3332, 0.6, 0.6561], ["C", "2i", 0.4148, 0.791, 0.8655], ["C", "2i", 0.4398, 0.9206, 0.7265], ["C", "2i", 0.4835, 0.9708, 0.9399], ["C", "2i", 0.4977, 0.4905, 0.6425], ["H", "2i", 0.0819, 0.6155, 0.3485], ["H", "2i", 0.0849, 0.114, 0.6388], ["H", "2i", 0.1273, 0.6099, 0.2135], ["H", "2i", 0.1848, 0.2831, 0.7747], ["H", "2i", 0.2333, 0.7852, 0.3447], ["H", "2i", 0.2253, 0.5353, 0.6806], ["H", "2i", 0.2721, 0.6284, 0.5768], ["H", "2i", 0.3965, 0.4428, 0.3827], ["H", "2i", 0.4517, 0.3619, 0.5747], ["H", "2i", 0.4399, 0.5316, 0.276], ["N", "2i", 0.0234, 0.077, 0.7838], ["N", "2i", 0.3918, 0.772, 0.7493], ["S", "2i", 0.0881, 0.2003, 0.1767], ["S", "2i", 0.097, 0.1997, 0.4163], ["S", "2i", 0.1366, 0.3337, 0.9919], ["S", "2i", 0.3682, 0.629, 0.9131], ["S", "2i", 0.4274, 0.9406, 0.5984], ["S", "2i", 0.4815, 0.899, 0.1432]], "relaxed_in": "r²SCAN+rVV10", "starting_structure": "a measured one from the Crystallography Open Database"}, "values": {"sites": {"C1": {"Vzz_1e21_V_per_m2": -1.68, "asymmetry": 0.08}, "C2": {"Vzz_1e21_V_per_m2": 2.04, "asymmetry": 0.99}, "C3": {"Vzz_1e21_V_per_m2": -2.14, "asymmetry": 0.83}, "C4": {"Vzz_1e21_V_per_m2": 4.24, "asymmetry": 0.29}, "C5": {"Vzz_1e21_V_per_m2": 0.97, "asymmetry": 0.37}, "C6": {"Vzz_1e21_V_per_m2": 4.12, "asymmetry": 0.24}, "C7": {"Vzz_1e21_V_per_m2": -2.22, "asymmetry": 0.92}, "C8": {"Vzz_1e21_V_per_m2": -2.13, "asymmetry": 0.91}, "C9": {"Vzz_1e21_V_per_m2": -1.74, "asymmetry": 0.14}, "C10": {"Vzz_1e21_V_per_m2": 1.09, "asymmetry": 0.16}, "H1": {"Vzz_1e21_V_per_m2": 2.8, "asymmetry": 0.04, "isotope": "2H", "quadrupole_coupling_size_MHz": 0.193, "highest_NQR_line_MHz": 0.147}, "H2": {"Vzz_1e21_V_per_m2": 2.64, "asymmetry": 0.09, "isotope": "2H", "quadrupole_coupling_size_MHz": 0.182, "highest_NQR_line_MHz": 0.141}, "H3": {"Vzz_1e21_V_per_m2": 2.79, "asymmetry": 0.03, "isotope": "2H", "quadrupole_coupling_size_MHz": 0.193, "highest_NQR_line_MHz": 0.146}, "H4": {"Vzz_1e21_V_per_m2": 2.65, "asymmetry": 0.08, "isotope": "2H", "quadrupole_coupling_size_MHz": 0.183, "highest_NQR_line_MHz": 0.141}, "H5": {"Vzz_1e21_V_per_m2": 2.75, "asymmetry": 0.04, "isotope": "2H", "quadrupole_coupling_size_MHz": 0.19, "highest_NQR_line_MHz": 0.144}, "H6": {"Vzz_1e21_V_per_m2": 2.71, "asymmetry": 0.08, "isotope": "2H", "quadrupole_coupling_size_MHz": 0.188, "highest_NQR_line_MHz": 0.145}, "H7": {"Vzz_1e21_V_per_m2": 2.68, "asymmetry": 0.08, "isotope": "2H", "quadrupole_coupling_size_MHz": 0.186, "highest_NQR_line_MHz": 0.143}, "H8": {"Vzz_1e21_V_per_m2": 2.74, "asymmetry": 0.03, "isotope": "2H", "quadrupole_coupling_size_MHz": 0.19, "highest_NQR_line_MHz": 0.143}, "H9": {"Vzz_1e21_V_per_m2": 2.77, "asymmetry": 0.03, "isotope": "2H", "quadrupole_coupling_size_MHz": 0.191, "highest_NQR_line_MHz": 0.145}, "H10": {"Vzz_1e21_V_per_m2": 2.8, "asymmetry": 0.03, "isotope": "2H", "quadrupole_coupling_size_MHz": 0.194, "highest_NQR_line_MHz": 0.147}, "N1": {"Vzz_1e21_V_per_m2": -5.42, "asymmetry": 0.21, "Vzz_axis": "at 89° to its shortest bond (to C)", "isotope": "14N", "quadrupole_coupling_size_MHz": 2.68, "highest_NQR_line_MHz": 2.15}, "N2": {"Vzz_1e21_V_per_m2": -5.3, "asymmetry": 0.2, "Vzz_axis": "at 89° to its shortest bond (to C)", "isotope": "14N", "quadrupole_coupling_size_MHz": 2.62, "highest_NQR_line_MHz": 2.1}, "S1": {"Vzz_1e21_V_per_m2": 18.0, "asymmetry": 0.83, "isotope": "33S", "quadrupole_coupling_size_MHz": 30.1, "highest_NQR_line_MHz": 16.7}, "S2": {"Vzz_1e21_V_per_m2": -21.3, "asymmetry": 0.53, "isotope": "33S", "quadrupole_coupling_size_MHz": 35.7, "highest_NQR_line_MHz": 18.7}, "S3": {"Vzz_1e21_V_per_m2": -21.0, "asymmetry": 0.38, "isotope": "33S", "quadrupole_coupling_size_MHz": 35.3, "highest_NQR_line_MHz": 18.1}, "S4": {"Vzz_1e21_V_per_m2": -21.0, "asymmetry": 0.42, "isotope": "33S", "quadrupole_coupling_size_MHz": 35.2, "highest_NQR_line_MHz": 18.1}, "S5": {"Vzz_1e21_V_per_m2": -21.8, "asymmetry": 0.43, "isotope": "33S", "quadrupole_coupling_size_MHz": 36.7, "highest_NQR_line_MHz": 18.9}, "S6": {"Vzz_1e21_V_per_m2": 17.8, "asymmetry": 0.85, "isotope": "33S", "quadrupole_coupling_size_MHz": 29.9, "highest_NQR_line_MHz": 16.7}}}, "ground_state": {"method": "r²SCAN+rVV10", "program": "dft", "energy_above_hull_meV_per_atom": 194, "magnetic_order": "none"}, "notes_on_the_results": {"notes": ["By Löwdin's projections, N1's p orbital along the axis of Vzz holds 1.46 electrons, and the two across it 1.19 each on average; N2's p orbital along the axis of Vzz holds 1.45 electrons, and the two across it 1.19 each on average. These counts move charge from anions to cations, so they compare only between sites with like neighbours, and to about 0.03 electron. In our tests such counts followed large changes of a gradient, but not always those of about 10%.", "Where the asymmetry is near 1, Vzz's sign and axis say little.", "The remaining notes are on the crystal's structure and ground state.", "In our tests on crystals of molecules, so narrow a gap in r²SCAN+rVV10 was typically 25 to 40% narrower than HSE06's, which may itself be too narrow."]}, "run_times": {"this_property": ["r²SCAN+rVV10 single point with electric field gradients (56 atoms, 72 k-points): 27 s on 16 vCPUs (Intel Xeon).", "r²SCAN+rVV10 single point (56 atoms, 72 k-points): 61 s on 16 vCPUs (Intel Xeon).", "Together these used 23 vCPU-minutes."]}}